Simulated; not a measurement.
{"formula": "ErIr3B2", "space_group": "P6/mmm", "property": "phonon-limited electrical resistivity", "method": {"name": "Harmonic phonons and their coupling to the electrons by linear response in r²SCAN, without spin–orbit coupling, and then the Boltzmann equation, whose result our own script scales to the converged plasma energy", "program": "our DFT code", "known_error": "In our tests it gave 0.35 to 1.6 times the measured resistivities of 37 compounds, and typically 0.85 times, but no crystal in those tests has 4f moments."}, "notes": ["The mesh of phonons stands for a supercell 12 Å wide. The electrons' smearing of 0.4 eV, with which the phonons were calculated, can hide a weak charge-density wave. For the sums over the Fermi surface, the phonons and their coupling were interpolated onto a much denser mesh.", "The resistivity that is given without an axis is the inverse of the conductivity's mean over directions, the mean free path is a mean too, and the plasma energy a root mean square.", "The 4f moments of Er, which would scatter the carriers too, are left out. Spin–orbit coupling is left out, which may matter with Ir.", "In our tests on 20 superconductors, λ in r²SCAN was typically 1.5 times the value inferred from experiment.", "The remaining notes are on the crystal's structure and ground state.", "Er is calculated as trivalent, with its 4f electrons held in the core, so their moment and levels are left out. Its PAW file is pslibrary's, regenerated with an added f projector that was set by agreement with VASP.", "The ground state's values with spin–orbit coupling are our DFT code's without it, plus the changes that VASP finds in r²SCAN, since our DFT code can't add it with our PAW files that hold 4f electrons in the core."], "structure": {"cell": {"a": 5.426, "c": 3.115}, "sites": [["Er", "1a", 0, 0, 0], ["Ir", "3g", 0.5, 0, 0.5], ["B", "2c", "1/3", "2/3", 0]], "relaxed_in": "r²SCAN", "starting_structure": "a calculated one from the Materials Project"}, "values": {"resistivity_300K_microohm_cm": 52, "resistivity_by_axis_300K_microohm_cm": {"a": 84, "c": 30}, "resistivity_rise_300K_percent_per_K": 0.35, "resistivity_77K_microohm_cm": 11, "resistivity_of_8nm_wire_along_best_of_three_axes_300K_microohm_cm": 36, "current_weighted_mean_free_path_300K_nm": 4.1, "drude_lifetime_300K_fs": 4.8, "electronic_thermal_conductivity_by_wiedemann_franz_300K_W_per_m_K": 14, "plasma_energy_eV": 4.4, "plasma_energy_by_axis_eV": {"a": 3.3, "c": 6.0}, "root_mean_square_fermi_speed_1e6_m_per_s": 0.57, "states_of_both_spins_at_fermi_level_per_eV_per_atom": 0.3, "electron_phonon_coupling_lambda": 1.08, "transport_electron_phonon_coupling": 1.22, "phonon_energy_below_which_half_of_the_transport_coupling_lies_meV": 6.8, "phonon_energy_below_which_half_of_the_resistivity_at_77K_lies_meV": 6.4}, "ground_state": {"method": "r²SCAN", "program": "our DFT code", "energy_above_hull_meV_per_atom": 5, "magnetic_order_without_4f_moments": "none"}, "notes_on_the_results": {"notes": ["In μΩ cm, the resistivity is 1207 times the transport coupling, λ_tr, over the square of the plasma energy in eV, times 0.96 for how fully 300 K excites the phonons, and times 0.73 for the rest: the current favours the states that scatter least, and the bands change within kT of the Fermi level. The rise with temperature and the value at 77 K are by Ziman's formula, which at 77 K lay 10 to 80% above the full Boltzmann equation in our tests.", "The wire is a square one along c, the best of three directions at right angles, whose walls scatter every electron diffusely. Wires in other directions may differ: in our two tests on cubic metals, they gave up to 7% more in NiAl, and about twice as much in ReO₃.", "The mean free path isn't scaled to the converged plasma energy, and its convergence with the mesh for the Fermi surface wasn't checked. With an eighth of the points on the mesh for the Fermi surface, the resistivity comes out within 1%, and the wire's differs by under 1%. The density of states on the mesh for the Fermi surface is 4% above the converged one, so λ is probably about as much too high. The figure that is given for the states at the Fermi level is the converged one, and not the mesh's. The phonons' own mesh wasn't refined. At q = (0.5, 0, 0) and q = (0.5, 0, 0.5) in the reciprocal axes of the cell that is given, where a distortion would double the primitive cell, the phonons are merely interpolated, so an instability there could be missed."]}, "run_times": {"this_property": ["Our DFT code, r²SCAN single point, 2 runs (6 atoms): 8 s (200 k-points) and 12 s (1,296 k-points) on 4 vCPUs (Intel Xeon).", "Our DFT code, r²SCAN relaxation (6 atoms, 588 k-points, 4 steps): 16 s on 4 vCPUs (Intel Xeon).", "Our DFT code, r²SCAN DFPT electron–phonon coupling with its ground state, Boltzmann resistivity and Eliashberg equations (6 atoms, 972 k-points, 36-point q-mesh, 18,432-point fine k- and q-mesh): 15 min on 60 vCPUs (Intel Xeon).", "Together these used 15 vCPU-hours."]}}